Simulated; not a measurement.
{"material": "amorphous Al₀.₆Si₀.₄O₁.₇ on GaAs", "family": "amorphous insulators on silicon, germanium and other cubic channels", "design": {"channel": "GaAs", "host": "Al", "guest": "Si", "share": 0.4, "nitrogen": 0}, "what": "one periodic stack of amorphous Al₀.₆Si₀.₄O₁.₇ and GaAs(001), with two interfaces", "formula": "Al34Ga48As40O109Si23", "method": "A stack is periodic, with two abrupt interfaces on GaAs(001), and has no native oxide, interlayer, hydrogen or fixed charge. Both of the channel's faces end in Ga. The insulator has just enough extra anions to take the electrons of the faces' cut bonds. The insulator was melted and quenched between the faces by the learned potential PET-MAD, with every mass set to 25 u, under restraints that keep the channel whole, its back bonds free of anions, the anions apart and the film unpolarised. Then r²SCAN relaxed it for up to about eight steps at one k-point, with the channel's inner planes held, and lined up the two sides by the potentials at their atoms. The insulator's edges are medians over 6 cells of the glass alone, which PET-MAD quenched and r²SCAN relaxed. They are from PBE0 with 1/ε∞ of exact exchange, in one snapshot of PET-MAD's zero-point and 300 K vibrations. The channel's edges are HSE06's at r²SCAN's lattice, with the valence edge raised as spin–orbit coupling raises r²SCAN's. The code is our DFT code, but for the channel's lattice and spin–orbit shift and the glass's ε∞, which are VASP's.", "check_against_measurements": {"summary": "This method failed its check, against internal photoemission from one group on 12 channels and photoemission from seven groups on silicon. Between channels, a change in the insulator's conduction edge over the channel's valence edge was 0.68 eV off (root mean square), where 0.5 was allowed and predicting no change gives 0.70. A change of insulator was 0.69 eV off for electrons, against 0.64, and 0.87 for holes, against 0.92. Without silica, both were about twice as far off as predicting no change. Against internal photoemission, the conduction edges of insulators other than silica lay 0.5 eV too low on silicon, on average, and 0.5 eV too high on germanium. Barriers for holes were 0.7 eV too high on average, and Al₂O₃'s and HfO₂'s on silicon 0.9 to 2.3 eV too high. Nine of the alloy channels weren't compared, SiGe among them. The channel's gap, which the barrier for electrons subtracts, is unchecked, as are the density, the permittivity and the bonds.", "properties": {}}, "caveats": ["The potential feels no long-range field, and it sets where the ions near the interface end up, and so the interface's dipole. Melting eight pairs again in r²SCAN moved their mean barriers by up to 0.7 eV, and the standard errors leave that out.", "A stack has a gap if r²SCAN gives it over 0.3 eV at its one k-point. The others are averaged in, and the mean is unsound if they are the majority.", "By our own rule, a cell is partly crystallised if its cations' strongest Bragg peak is over half a perfect crystal's. Glassy ones have 0.15 to 0.4 of it, and some lie between.", "The hybrid's gaps of these glasses can miss those of real films by about 2 eV either way. Silica's is 9.9 eV against a measured 8.9 (Afanas'ev and Stesmans, 2000)."], "against_photoemission": "This very pair wasn't compared. In the check's Al₂O₃ on GaAs, the insulator's conduction edge over the channel's valence edge is 0.12 eV below one group's measured value, and the barrier for holes is 1.19 eV above what follows from that group's gap of the insulator. This design may miss by another amount.", "this_stack": {"electron_barrier_ev": 2.487, "hole_barrier_ev": 4.423, "r2scan_gap_at_one_k_point_ev": 1.694}, "mean_of_all_stacks": {"electron_barrier_ev": 2.93, "hole_barrier_ev": 3.979, "percent_with_a_gap": 100.0}, "partly_crystallised": false, "strongest_bragg_peak_of_the_cations": 0.176, "mean_atom_of_the_channel_faces": {"bonds_to_insulator_anions": 1.938, "bonds_to_insulator_cations": 0.125, "bonds_along_the_face": 0.0, "share_with_under_four_bonds": 0.062}, "largest_force_left_ev_angstrom": 0.105, "quench_ps": 13.8, "structure_from_learned_potential": {"lattice_angstrom": [[11.336, 0.0, 0.0], [0.0, 11.336, 0.0], [0.0, 0.0, 33.301]], "sites_fractional": [["Ga", 0.0019, 0.999, 0.43], ["Ga", 0.2449, 0.2185, 0.4239], ["Ga", 0.0394, 0.5111, 0.4304], ["Ga", 0.2239, 0.7389, 0.4362], ["Ga", 0.5306, 0.0226, 0.42], ["Ga", 0.7348, 0.249, 0.4329], ["Ga", 0.494, 0.4978, 0.4161], ["Ga", 0.7975, 0.7901, 0.4301], ["As", 0.1368, 0.3718, 0.384], ["As", 0.3791, 0.1165, 0.3798], ["As", 0.1266, 0.8747, 0.3863], ["As", 0.369, 0.6401, 0.3854], ["As", 0.6324, 0.3738, 0.3824], ["As", 0.8777, 0.1358, 0.3889], ["As", 0.6436, 0.8774, 0.3835], ["As", 0.8845, 0.624, 0.3895], ["Ga", 0.0021, 0.2541, 0.3425], ["Ga", 0.247, 0.9939, 0.3403], ["Ga", 0.0006, 0.7493, 0.3431], ["Ga", 0.2551, 0.5023, 0.3411], ["Ga", 0.501, 0.2518, 0.3396], ["Ga", 0.7581, 0.0081, 0.3414], ["Ga", 0.5047, 0.755, 0.3419], ["Ga", 0.7574, 0.5081, 0.3422], ["As", 0.125, 0.125, 0.2979], ["As", 0.375, 0.375, 0.2979], ["As", 0.125, 0.625, 0.2979], ["As", 0.375, 0.875, 0.2979], ["As", 0.625, 0.125, 0.2979], ["As", 0.875, 0.375, 0.2979], ["As", 0.625, 0.625, 0.2979], ["As", 0.875, 0.875, 0.2979], ["Ga", 0.0, 0.0, 0.2553], ["Ga", 0.25, 0.25, 0.2553], ["Ga", 0.0, 0.5, 0.2553], ["Ga", 0.25, 0.75, 0.2553], ["Ga", 0.5, 0.0, 0.2553], ["Ga", 0.75, 0.25, 0.2553], ["Ga", 0.5, 0.5, 0.2553], ["Ga", 0.75, 0.75, 0.2553], ["As", 0.125, 0.375, 0.2128], ["As", 0.375, 0.125, 0.2128], ["As", 0.125, 0.875, 0.2128], ["As", 0.375, 0.625, 0.2128], ["As", 0.625, 0.375, 0.2128], ["As", 0.875, 0.125, 0.2128], ["As", 0.625, 0.875, 0.2128], ["As", 0.875, 0.625, 0.2128], ["Ga", 0.0, 0.25, 0.1702], ["Ga", 0.25, 0.0, 0.1702], ["Ga", 0.0, 0.75, 0.1702], ["Ga", 0.25, 0.5, 0.1702], ["Ga", 0.5, 0.25, 0.1702], ["Ga", 0.75, 0.0, 0.1702], ["Ga", 0.5, 0.75, 0.1702], ["Ga", 0.75, 0.5, 0.1702], ["As", 0.125, 0.125, 0.1277], ["As", 0.375, 0.375, 0.1277], ["As", 0.125, 0.625, 0.1277], ["As", 0.375, 0.875, 0.1277], ["As", 0.625, 0.125, 0.1277], ["As", 0.875, 0.375, 0.1277], ["As", 0.625, 0.625, 0.1277], ["As", 0.875, 0.875, 0.1277], ["Ga", 0.9983, 0.0019, 0.0871], ["Ga", 0.2487, 0.2525, 0.0859], ["Ga", 0.9921, 0.5067, 0.0854], ["Ga", 0.2468, 0.7508, 0.0865], ["Ga", 0.4983, 0.0068, 0.0847], ["Ga", 0.7437, 0.2545, 0.084], ["Ga", 0.5002, 0.5035, 0.0848], ["Ga", 0.7459, 0.7511, 0.0841], ["As", 0.1144, 0.3731, 0.0453], ["As", 0.3784, 0.1394, 0.0414], ["As", 0.1208, 0.8754, 0.0455], ["As", 0.3749, 0.6361, 0.0426], ["As", 0.6126, 0.3767, 0.0403], ["As", 0.878, 0.1274, 0.0452], ["As", 0.6207, 0.8836, 0.0419], ["As", 0.8717, 0.6303, 0.0404], ["Ga", 0.0316, 0.2136, 0.0033], ["Ga", 0.2507, 0.0033, 0.0079], ["Ga", 0.9686, 0.7906, 0.0015], ["Ga", 0.2456, 0.4987, 0.0093], ["Ga", 0.4573, 0.2927, 0.9935], ["Ga", 0.7538, 0.0084, 0.0024], ["Ga", 0.4785, 0.7827, 0.9991], ["Ga", 0.7619, 0.4801, 0.0014], ["O", 0.3491, 0.1655, 0.6709], ["O", 0.3727, 0.701, 0.7694], ["O", 0.8843, 0.9418, 0.5454], ["O", 0.6412, 0.1521, 0.6653], ["O", 0.5082, 0.6687, 0.574], ["O", 0.6192, 0.2257, 0.7978], ["Al", 0.7479, 0.7451, 0.8657], ["Si", 0.0348, 0.5745, 0.7728], ["Al", 0.878, 0.383, 0.6408], ["Al", 0.7897, 0.7053, 0.7638], ["O", 0.0714, 0.8433, 0.5793], ["O", 0.9375, 0.4375, 0.9128], ["O", 0.6457, 0.6207, 0.8862], ["Al", 0.5788, 0.0775, 0.4977], ["Al", 0.5808, 0.9817, 0.8739], ["O", 0.9427, 0.0334, 0.7372], ["Al", 0.045, 0.491, 0.881], ["O", 0.6661, 0.9228, 0.6855], ["O", 0.2736, 0.3543, 0.7347], ["Al", 0.172, 0.7214, 0.8479], ["Al", 0.5605, 0.8074, 0.5639], ["Si", 0.0186, 0.9636, 0.5619], ["Si", 0.5117, 0.4627, 0.6876], ["O", 0.4031, 0.4694, 0.9104], ["Si", 0.8927, 0.9751, 0.7773], ["O", 0.9837, 0.0629, 0.596], ["O", 0.1431, 0.8729, 0.8577], ["Al", 0.6548, 0.2713, 0.8442], ["O", 0.281, 0.7718, 0.9252], ["O", 0.7326, 0.4201, 0.8341], ["O", 0.4994, 0.7783, 0.7086], ["O", 0.4838, 0.3215, 0.6909], ["O", 0.7658, 0.0043, 0.7938], ["Al", 0.6253, 0.9893, 0.6395], ["O", 0.3166, 0.6852, 0.8431], ["Al", 0.9931, 0.9229, 0.8602], ["Si", 0.6522, 0.661, 0.9344], ["O", 0.9913, 0.9852, 0.8126], ["O", 0.4947, 0.2865, 0.6038], ["O", 0.1097, 0.6338, 0.8869], ["O", 0.8026, 0.2425, 0.9127], ["O", 0.4723, 0.51, 0.6442], ["Al", 0.5537, 0.5942, 0.6138], ["O", 0.741, 0.3281, 0.6256], ["Si", 0.5982, 0.8721, 0.7233], ["O", 0.7188, 0.7705, 0.4758], ["Si", 0.7503, 0.1924, 0.6369], ["O", 0.9878, 0.9876, 0.9098], ["O", 0.0823, 0.0255, 0.5251], ["O", 0.2922, 0.8133, 0.477], ["O", 0.3697, 0.9073, 0.9793], ["O", 0.3009, 0.0551, 0.5147], ["Al", 0.4929, 0.1995, 0.6467], ["Al", 0.051, 0.7923, 0.7608], ["Si", 0.375, 0.3794, 0.4873], ["O", 0.8355, 0.2125, 0.5436], ["O", 0.2179, 0.2825, 0.8088], ["O", 0.6863, 0.1181, 0.9687], ["O", 0.2496, 0.9981, 0.9177], ["O", 0.9839, 0.4989, 0.8339], ["Al", 0.7463, 0.7653, 0.6053], ["Al", 0.5295, 0.1128, 0.7826], ["O", 0.8521, 0.4496, 0.542], ["O", 0.6965, 0.0056, 0.5208], ["O", 0.415, 0.3539, 0.5333], ["O", 0.5114, 0.1448, 0.5414], ["O", 0.8682, 0.5001, 0.6727], ["O", 0.0941, 0.0508, 0.665], ["O", 0.4657, 0.9304, 0.905], ["O", 0.7536, 0.7596, 0.9244], ["O", 0.1132, 0.6366, 0.4512], ["Si", 0.1746, 0.1144, 0.5036], ["Si", 0.0041, 0.743, 0.6073], ["O", 0.8628, 0.9042, 0.9793], ["O", 0.4963, 0.0551, 0.6197], ["Al", 0.2221, 0.2691, 0.8634], ["O", 0.0255, 0.3974, 0.4699], ["O", 0.475, 0.4617, 0.4675], ["O", 0.5142, 0.5739, 0.8174], ["O", 0.6508, 0.855, 0.8498], ["Si", 0.7171, 0.1277, 0.9213], ["O", 0.063, 0.6572, 0.732], ["O", 0.9009, 0.8239, 0.7683], ["Si", 0.7803, 0.3339, 0.5256], ["O", 0.7486, 0.9916, 0.9092], ["O", 0.6936, 0.5487, 0.959], ["Al", 0.8614, 0.8824, 0.9245], ["Al", 0.4104, 0.0434, 0.5733], ["O", 0.0071, 0.2294, 0.9468], ["Al", 0.3679, 0.9213, 0.4993], ["O", 0.1368, 0.0934, 0.9806], ["Si", 0.7513, 0.5757, 0.6798], ["O", 0.6639, 0.8045, 0.7632], ["O", 0.3608, 0.2538, 0.8841], ["O", 0.1697, 0.396, 0.8912], ["O", 0.1911, 0.5584, 0.9589], ["Al", 0.7801, 0.8662, 0.5104], ["O", 0.5156, 0.2804, 0.9435], ["O", 0.2896, 0.0542, 0.8232], ["O", 0.6265, 0.1465, 0.8823], ["O", 0.1, 0.4522, 0.7689], ["O", 0.3144, 0.3759, 0.9783], ["O", 0.6209, 0.1402, 0.451], ["O", 0.1212, 0.8685, 0.7225], ["O", 0.8951, 0.2031, 0.6529], ["O", 0.619, 0.8562, 0.6122], ["Al", 0.3637, 0.2477, 0.7157], ["Si", 0.519, 0.287, 0.5565], ["O", 0.4502, 0.907, 0.5472], ["O", 0.5619, 0.3707, 0.8711], ["O", 0.7733, 0.3295, 0.4775], ["O", 0.8937, 0.9071, 0.4589], ["Si", 0.3483, 0.8963, 0.9292], ["O", 0.4026, 0.1727, 0.7604], ["O", 0.1223, 0.2342, 0.6298], ["O", 0.3055, 0.4929, 0.8009], ["O", 0.6515, 0.4818, 0.6935], ["Al", 0.1516, 0.6938, 0.9344], ["O", 0.0894, 0.4664, 0.5422], ["Al", 0.0909, 0.0937, 0.9281], ["O", 0.4889, 0.9755, 0.4721], ["Si", 0.2293, 0.3978, 0.777], ["O", 0.3539, 0.258, 0.4625], ["Al", 0.2629, 0.1409, 0.783], ["O", 0.536, 0.7203, 0.9534], ["O", 0.8818, 0.8014, 0.6227], ["O", 0.891, 0.5672, 0.7693], ["O", 0.9667, 0.6295, 0.5798], ["O", 0.1829, 0.1133, 0.7412], ["O", 0.8573, 0.3599, 0.9825], ["O", 0.5559, 0.9824, 0.7521], ["Si", 0.0184, 0.1412, 0.6348], ["Al", 0.222, 0.0107, 0.865], ["Al", 0.2668, 0.4481, 0.9309], ["O", 0.7434, 0.0761, 0.6069], ["Si", 0.9706, 0.4897, 0.5669], ["O", 0.7666, 0.6767, 0.7122], ["O", 0.0263, 0.7611, 0.9524], ["O", 0.1379, 0.1449, 0.879], ["Si", 0.1254, 0.3883, 0.5039], ["Al", 0.841, 0.5179, 0.818], ["O", 0.8894, 0.8177, 0.8727], ["Si", 0.4017, 0.6808, 0.7222], ["Al", 0.2334, 0.1288, 0.6385], ["Si", 0.4588, 0.3392, 0.9036], ["O", 0.6451, 0.3404, 0.5439], ["O", 0.448, 0.5444, 0.7209], ["Si", 0.3825, 0.6139, 0.8082], ["O", 0.5333, 0.0159, 0.8244], ["O", 0.6973, 0.6312, 0.6341], ["O", 0.7694, 0.6585, 0.8201], ["O", 0.1425, 0.106, 0.4545], ["Si", 0.8974, 0.3245, 0.9375], ["O", 0.2491, 0.4456, 0.4889], ["O", 0.0864, 0.6921, 0.8019], ["O", 0.2895, 0.6974, 0.6946], ["O", 0.9795, 0.4096, 0.6061], ["Al", 0.1445, 0.731, 0.6914], ["Al", 0.6072, 0.5112, 0.851], ["O", 0.2752, 0.0606, 0.5959], ["Al", 0.085, 0.0236, 0.7174], ["O", 0.7159, 0.7813, 0.5528], ["Al", 0.6378, 0.9187, 0.8003], ["Al", 0.7965, 0.0717, 0.5556], ["O", 0.1517, 0.2498, 0.5172], ["O", 0.0855, 0.7162, 0.6452]]}, "structure_after_r2scan": {"lattice_angstrom": [[11.336, 0.0, 0.0], [0.0, 11.336, 0.0], [0.0, 0.0, 33.301]], "sites_fractional": [["Ga", 0.008, 0.0012, 0.4228], ["Ga", 0.2429, 0.2145, 0.4223], ["Ga", 0.035, 0.5061, 0.4273], ["Ga", 0.224, 0.7327, 0.4333], ["Ga", 0.5278, 0.0159, 0.4191], ["Ga", 0.7304, 0.2419, 0.4319], ["Ga", 0.4921, 0.4945, 0.4166], ["Ga", 0.8063, 0.7926, 0.4289], ["As", 0.1378, 0.3687, 0.3826], ["As", 0.3785, 0.1128, 0.3789], ["As", 0.1309, 0.8712, 0.3832], ["As", 0.3711, 0.6373, 0.3846], ["As", 0.6299, 0.3713, 0.3825], ["As", 0.8766, 0.1378, 0.3867], ["As", 0.6447, 0.8743, 0.3833], ["As", 0.8824, 0.6219, 0.3883], ["Ga", 0.0016, 0.2545, 0.3413], ["Ga", 0.2471, 0.9927, 0.3389], ["Ga", 0.9996, 0.7472, 0.3423], ["Ga", 0.2554, 0.5017, 0.3407], ["Ga", 0.4994, 0.2503, 0.3397], ["Ga", 0.7574, 0.0077, 0.3412], ["Ga", 0.5059, 0.7551, 0.3416], ["Ga", 0.7557, 0.5066, 0.3421], ["As", 0.125, 0.125, 0.2979], ["As", 0.375, 0.375, 0.2979], ["As", 0.125, 0.625, 0.2979], ["As", 0.375, 0.875, 0.2979], ["As", 0.625, 0.125, 0.2979], ["As", 0.875, 0.375, 0.2979], ["As", 0.625, 0.625, 0.2979], ["As", 0.875, 0.875, 0.2979], ["Ga", 0.0, 0.0, 0.2553], ["Ga", 0.25, 0.25, 0.2553], ["Ga", 0.0, 0.5, 0.2553], ["Ga", 0.25, 0.75, 0.2553], ["Ga", 0.5, 0.0, 0.2553], ["Ga", 0.75, 0.25, 0.2553], ["Ga", 0.5, 0.5, 0.2553], ["Ga", 0.75, 0.75, 0.2553], ["As", 0.125, 0.375, 0.2128], ["As", 0.375, 0.125, 0.2128], ["As", 0.125, 0.875, 0.2128], ["As", 0.375, 0.625, 0.2128], ["As", 0.625, 0.375, 0.2128], ["As", 0.875, 0.125, 0.2128], ["As", 0.625, 0.875, 0.2128], ["As", 0.875, 0.625, 0.2128], ["Ga", 0.0, 0.25, 0.1702], ["Ga", 0.25, 0.0, 0.1702], ["Ga", 0.0, 0.75, 0.1702], ["Ga", 0.25, 0.5, 0.1702], ["Ga", 0.5, 0.25, 0.1702], ["Ga", 0.75, 0.0, 0.1702], ["Ga", 0.5, 0.75, 0.1702], ["Ga", 0.75, 0.5, 0.1702], ["As", 0.125, 0.125, 0.1277], ["As", 0.375, 0.375, 0.1277], ["As", 0.125, 0.625, 0.1277], ["As", 0.375, 0.875, 0.1277], ["As", 0.625, 0.125, 0.1277], ["As", 0.875, 0.375, 0.1277], ["As", 0.625, 0.625, 0.1277], ["As", 0.875, 0.875, 0.1277], ["Ga", 0.999, 0.0009, 0.0866], ["Ga", 0.2491, 0.2514, 0.0855], ["Ga", 0.992, 0.5058, 0.085], ["Ga", 0.247, 0.7498, 0.086], ["Ga", 0.498, 0.0055, 0.0845], ["Ga", 0.7443, 0.2535, 0.0838], ["Ga", 0.5009, 0.5016, 0.0844], ["Ga", 0.746, 0.75, 0.0839], ["As", 0.1118, 0.3685, 0.0441], ["As", 0.3761, 0.1353, 0.0402], ["As", 0.1175, 0.8713, 0.0441], ["As", 0.3729, 0.6317, 0.0416], ["As", 0.6113, 0.372, 0.0391], ["As", 0.8775, 0.1254, 0.0437], ["As", 0.6188, 0.8802, 0.0411], ["As", 0.8695, 0.6268, 0.0391], ["Ga", 0.0301, 0.2105, 0.0009], ["Ga", 0.247, 0.999, 0.0065], ["Ga", 0.9651, 0.7864, 0.9996], ["Ga", 0.244, 0.4931, 0.0082], ["Ga", 0.4547, 0.2867, 0.9922], ["Ga", 0.7522, 0.0041, 0.0018], ["Ga", 0.4761, 0.7769, 0.9986], ["Ga", 0.7605, 0.4749, 0.0], ["O", 0.3407, 0.1529, 0.6694], ["O", 0.3595, 0.6835, 0.7679], ["O", 0.8735, 0.9264, 0.5434], ["O", 0.6347, 0.139, 0.6648], ["O", 0.4866, 0.6573, 0.5769], ["O", 0.609, 0.2154, 0.7959], ["Al", 0.742, 0.7336, 0.8651], ["Si", 0.0261, 0.5565, 0.7762], ["Al", 0.8714, 0.369, 0.6388], ["Al", 0.7816, 0.6913, 0.7624], ["O", 0.06, 0.8296, 0.5778], ["O", 0.9295, 0.4254, 0.9055], ["O", 0.6378, 0.6106, 0.8851], ["Al", 0.573, 0.0678, 0.497], ["Al", 0.581, 0.9696, 0.8741], ["O", 0.9359, 0.0161, 0.7344], ["Al", 0.0431, 0.483, 0.8776], ["O", 0.6543, 0.9098, 0.6865], ["O", 0.2694, 0.3411, 0.7336], ["Al", 0.1666, 0.7147, 0.847], ["Al", 0.5405, 0.7947, 0.5672], ["Si", 0.0087, 0.9494, 0.5595], ["Si", 0.5064, 0.4447, 0.688], ["O", 0.396, 0.459, 0.9079], ["Si", 0.8841, 0.9597, 0.7748], ["O", 0.973, 0.0511, 0.5931], ["O", 0.1349, 0.8647, 0.8565], ["Al", 0.6456, 0.2613, 0.8423], ["O", 0.2765, 0.7628, 0.9232], ["O", 0.7259, 0.4088, 0.8326], ["O", 0.4869, 0.763, 0.7077], ["O", 0.4782, 0.3036, 0.6908], ["O", 0.7557, 0.989, 0.7897], ["Al", 0.6165, 0.9775, 0.6408], ["O", 0.31, 0.6747, 0.8419], ["Al", 0.9853, 0.9149, 0.8587], ["Si", 0.6461, 0.6512, 0.9335], ["O", 0.9803, 0.9735, 0.8107], ["O", 0.4843, 0.2733, 0.6028], ["O", 0.1036, 0.6253, 0.8852], ["O", 0.801, 0.2317, 0.9102], ["O", 0.4636, 0.4896, 0.6448], ["Al", 0.5389, 0.5781, 0.6145], ["O", 0.7348, 0.3123, 0.6236], ["Si", 0.5853, 0.8561, 0.7237], ["O", 0.7308, 0.7629, 0.4749], ["Si", 0.744, 0.1777, 0.6364], ["O", 0.9776, 0.9831, 0.9076], ["O", 0.0715, 0.0126, 0.5225], ["O", 0.2901, 0.8036, 0.4751], ["O", 0.3653, 0.8989, 0.9782], ["O", 0.29, 0.0471, 0.5105], ["Al", 0.4857, 0.1882, 0.6462], ["Al", 0.0433, 0.7742, 0.7592], ["Si", 0.3668, 0.3739, 0.4863], ["O", 0.8195, 0.1994, 0.5415], ["O", 0.211, 0.266, 0.807], ["O", 0.6857, 0.1125, 0.967], ["O", 0.2464, 0.9879, 0.9162], ["O", 0.9837, 0.4957, 0.8286], ["Al", 0.7318, 0.7507, 0.6068], ["Al", 0.5207, 0.0988, 0.7827], ["O", 0.8401, 0.4387, 0.5414], ["O", 0.6834, 0.9904, 0.5223], ["O", 0.4037, 0.3449, 0.5325], ["O", 0.5015, 0.1352, 0.5402], ["O", 0.8608, 0.4882, 0.6697], ["O", 0.0866, 0.0341, 0.6625], ["O", 0.463, 0.9204, 0.9044], ["O", 0.7472, 0.7499, 0.9228], ["O", 0.11, 0.6327, 0.4462], ["Si", 0.1626, 0.1035, 0.5008], ["Si", 0.9934, 0.7295, 0.6066], ["O", 0.8572, 0.8981, 0.9771], ["O", 0.4899, 0.044, 0.6195], ["Al", 0.2174, 0.2588, 0.8619], ["O", 0.0169, 0.3903, 0.466], ["O", 0.4649, 0.4607, 0.4676], ["O", 0.5062, 0.561, 0.8156], ["O", 0.6445, 0.8414, 0.8486], ["Si", 0.7111, 0.1214, 0.9196], ["O", 0.0552, 0.6378, 0.7326], ["O", 0.8933, 0.8088, 0.7661], ["Si", 0.7678, 0.3241, 0.5246], ["O", 0.7349, 0.9822, 0.9068], ["O", 0.6906, 0.5381, 0.9568], ["Al", 0.8524, 0.8753, 0.9229], ["Al", 0.4067, 0.0345, 0.5735], ["O", 0.0059, 0.2257, 0.9438], ["Al", 0.3609, 0.9139, 0.498], ["O", 0.1331, 0.0879, 0.9781], ["Si", 0.7427, 0.5594, 0.679], ["O", 0.6536, 0.7878, 0.7626], ["O", 0.3566, 0.2425, 0.8816], ["O", 0.1659, 0.3877, 0.8885], ["O", 0.186, 0.5501, 0.9572], ["Al", 0.7582, 0.8473, 0.5155], ["O", 0.511, 0.2723, 0.9416], ["O", 0.2831, 0.0342, 0.8206], ["O", 0.6212, 0.1411, 0.8806], ["O", 0.0933, 0.4361, 0.7667], ["O", 0.3117, 0.37, 0.9767], ["O", 0.6201, 0.1295, 0.4505], ["O", 0.1131, 0.8493, 0.7203], ["O", 0.889, 0.1879, 0.6515], ["O", 0.6067, 0.844, 0.6137], ["Al", 0.3557, 0.2312, 0.7151], ["Si", 0.5076, 0.2773, 0.5556], ["O", 0.4401, 0.8984, 0.5469], ["O", 0.5539, 0.3613, 0.8689], ["O", 0.7633, 0.3241, 0.4766], ["O", 0.9051, 0.9079, 0.4495], ["Si", 0.3452, 0.8867, 0.9284], ["O", 0.3941, 0.1554, 0.7591], ["O", 0.1143, 0.2185, 0.6273], ["O", 0.2955, 0.4782, 0.801], ["O", 0.647, 0.4611, 0.6925], ["Al", 0.1471, 0.6855, 0.9331], ["O", 0.0763, 0.4561, 0.539], ["Al", 0.0842, 0.0865, 0.9263], ["O", 0.4837, 0.9666, 0.4709], ["Si", 0.222, 0.3829, 0.7758], ["O", 0.3533, 0.2541, 0.4601], ["Al", 0.2538, 0.123, 0.7813], ["O", 0.531, 0.7109, 0.9528], ["O", 0.8699, 0.7881, 0.621], ["O", 0.8813, 0.5532, 0.7678], ["O", 0.9565, 0.6162, 0.5788], ["O", 0.1762, 0.0958, 0.7387], ["O", 0.8578, 0.3589, 0.9786], ["O", 0.5414, 0.9649, 0.7526], ["Si", 0.0111, 0.1254, 0.6327], ["Al", 0.2185, 0.9993, 0.864], ["Al", 0.2616, 0.4395, 0.9298], ["O", 0.736, 0.061, 0.6067], ["Si", 0.9606, 0.4771, 0.5654], ["O", 0.7561, 0.6617, 0.7108], ["O", 0.0221, 0.7545, 0.9503], ["O", 0.1343, 0.1339, 0.8769], ["Si", 0.1138, 0.3783, 0.5009], ["Al", 0.8326, 0.5068, 0.8167], ["O", 0.8816, 0.8101, 0.8713], ["Si", 0.3916, 0.6626, 0.7212], ["Al", 0.2263, 0.1154, 0.6368], ["Si", 0.4525, 0.329, 0.9019], ["O", 0.6323, 0.3327, 0.5424], ["O", 0.446, 0.5289, 0.7211], ["Si", 0.3732, 0.5997, 0.8074], ["O", 0.5307, 0.0054, 0.8248], ["O", 0.6838, 0.6154, 0.6338], ["O", 0.7631, 0.6468, 0.8195], ["O", 0.1352, 0.1004, 0.4511], ["Si", 0.8941, 0.3176, 0.9341], ["O", 0.2385, 0.4349, 0.4866], ["O", 0.0815, 0.682, 0.8015], ["O", 0.2801, 0.6725, 0.6927], ["O", 0.9723, 0.3935, 0.6036], ["Al", 0.1342, 0.7072, 0.6911], ["Al", 0.5998, 0.5016, 0.85], ["O", 0.2692, 0.0506, 0.5936], ["Al", 0.0784, 0.0043, 0.7152], ["O", 0.6944, 0.7613, 0.5544], ["Al", 0.6288, 0.9042, 0.7997], ["Al", 0.7883, 0.0584, 0.5555], ["O", 0.1379, 0.239, 0.5138], ["O", 0.0748, 0.7019, 0.6444]]}, "definitions": "The barrier for holes is the channel's valence edge less the insulator's, and that for electrons is the insulator's conduction edge less the channel's. By our own rule, the glass's valence edge passes over one filled level for every 20 anions, which in oxides usually puts it 0.2 to 0.7 eV under the highest, and with nitrogen can put it further. Its conduction edge passes over up to as many empty levels that are spread over fewer than ten atoms.", "run_times": ["r²SCAN and HSE06 on the channel's crystal in our DFT code (8 atoms): 46 s on 16 vCPUs (Intel Xeon).", "melt, quench and vibrations of the glass with PET-MAD, 6 runs (116 atoms): 2,317 to 2,415 s each on 4 vCPUs (AMD EPYC).", "r²SCAN relaxation of the glass in our DFT code, 6 runs (116 atoms): 118 to 211 s each on 16 vCPUs (AMD EPYC, Intel Xeon).", "levels of the glass in our DFT code, once with HSE06 and twice with dielectric-dependent PBE0, 6 runs (116 atoms): 167 to 314 s each on 16 vCPUs (AMD EPYC, Intel Xeon).", "melt and quench of the insulator on the channel with PET-MAD, 10 runs (254 atoms): 567 to 1,715 s each on 16 vCPUs (AMD EPYC, Intel Xeon).", "r²SCAN relaxation of the stack in our DFT code, 10 runs (254 atoms): 261 to 694 s each on 16 vCPUs (Intel Xeon)."]}